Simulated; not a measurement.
{"formula": "Na3O(NO2)", "space_group": "I4cm", "property": "relaxed structure and formation energy", "method": {"name": "r²SCAN", "program": "dft", "known_error": "On oxides and halides in our tests, it missed measured formation enthalpies by 0.07 eV per atom and volumes by 1% on average. Its competing phases and elements may have used any of our builds. Put on one zero, their energies agreed within 0.13 meV per atom in nine of ten, but about one magnetic run in fifty ended in another state."}, "notes": ["A learned potential took the relaxation's first steps, and DFT finished it. No distortion of lower symmetry was looked for, except any that an order of spins or orbitals brings, so the crystal may be unstable against one.", "The hull is built from a list of measured and predicted phases of these elements, in the same method. Most of those were relaxed by a learned potential and then loosely by DFT, which in a few left the potential's cell as it was.", "A label such as Na1 counts that element's sites, in the structure's order.", "The formation energy is relative to bcc Na, N₂ molecules and O₂ molecules.", "The gap in r²SCAN is typically 20 to 30% too narrow, by our tests."], "values": {"formation_energy_eV_per_atom": -1.107, "energy_above_hull_meV_per_atom": 30, "cohesive_energy_eV_per_atom": 3.47, "band_gap_eV": 1.25, "gap_is_direct": true, "least_direct_gap_eV": 1.25, "density_g_per_cm3": 2.4, "volume_Å3_per_atom": 12.95, "magnetic_order": "none", "dimensions_of_bonding": 3, "is_polar": true, "nearest_neighbours_Å": {"N–O": 1.26, "Na–O": 2.25}, "neighbours": {"Na1": "6 O (1 at 2.25, 1 at 2.29 and 4 at 2.54 Å) [NaO₆ octahedron, uneven bonds, angles 84 to 96°]", "Na2": "6 O at 2.28 to 2.86 Å, 3 N (1 at 2.64, 1 at 3.19 and 1 at 3.27 Å) and 8 Na (2 at 3.16, 4 at 3.22 and 2 at 3.26 Å) [1 more N at 3.73 Å]", "N": "2 O at 1.26 Å (115° apart) and 10 Na (2 at 2.64, 6 at 3.19 and 2 at 3.27 Å)", "O1": "6 Na (1 at 2.25, 4 at 2.28 and 1 at 2.29 Å)", "O2": "1 N at 1.26 Å and 6 Na at 2.51 to 2.86 Å"}, "lowest_mixture_of_other_formulas": [{"formula": "Na3NO4", "space_group": "Pbca", "share_of_atoms": 0.686, "formation_energy_eV_per_atom": -1.149, "structure_is_from": "the Materials Project"}, {"formula": "Na2O", "space_group": "Fm-3m", "share_of_atoms": 0.257, "formation_energy_eV_per_atom": -1.356, "structure_is_from": "the Materials Project"}, {"formula": "N2", "space_group": "Pa-3", "share_of_atoms": 0.057, "formation_energy_eV_per_atom": -0.016, "structure_is_from": "the Materials Project"}], "energy_above_that_mixture_meV_per_atom": 30}, "measured": ["Measured on Na3O(NO2) (anti-perovskite type, Pm-3m): density 2.2 g/cm³ (measured density)."], "structure": {"cell": {"a": 6.323, "c": 9.068}, "sites": [["Na", "4a", 0, 0, 0], ["Na", "8c", 0.2035, 0.7035, 0.2424], ["N", "4b", 0.5, 0, 0.4534], ["O", "4a", 0, 0, 0.2523], ["O", "8c", 0.1188, 0.6188, 0.5288]], "relaxed_in": "r²SCAN", "before_relaxation": {"source": "a guess, made by putting other elements into another crystal's structure, and relaxing or resizing it with learned potentials", "space_group": "I4cm", "cell": {"a": 6.348, "c": 9.076}, "sites": [["Na", "4a", 0, 0, 0], ["Na", "8c", 0.2084, 0.7084, 0.241], ["N", "4b", 0.5, 0, 0.4516], ["O", "4a", 0, 0, 0.2519], ["O", "8c", 0.1184, 0.6184, 0.5269]]}}, "notes_on_the_results": {"notes": ["Through its 6 O, Na1 shares faces with 4 Na, edges with 4 Na, and corners with 10 Na (Na–O–Na 123 to 180°). Through its 6 O, Na2 shares faces with 2 Na, edges with 7 Na, and corners with 10 Na (Na–O–Na 124 to 175°). That count leaves out N.", "Another structure of this formula, one from the Materials Project in space group P-42_1m, is level with the crystal, and its volume is about 3% larger.", "The relaxed crystal is itself among the listed phases, one built by analogy with a form of K₃NO₃.", "No moments survive from a start with parallel spins.", "The band gap is direct, at the zone-boundary point k = (0.5, 0.5, 0). The conduction bands are as low at a point near k = (0.56, 0, 0), to within 0.01 eV. Here k is in the reciprocal axes of the conventional cell."]}, "run_times": {"relaxation_and_ground_state": ["The learned potential PET-MAD, first guess at the structure, which DFT may not use (14 atoms): 12 s on 4 vCPUs (AMD EPYC).", "r²SCAN single point, 2 runs (14 atoms): 18 s (200 k-points) and 22 s (75 k-points, spin-polarised) on 4 vCPUs (Intel Xeon).", "r²SCAN relaxation (14 atoms, 75 k-points, 6 steps): 21 s on 4 vCPUs (Intel Xeon).", "r²SCAN single point with band energies, 2 runs (14 atoms, 75 k-points): 13 s (bands at 29 k-points) and 24 s (bands at 61 k-points) on 4 vCPUs (Intel Xeon).", "Together these used 7.3 vCPU-minutes."]}}